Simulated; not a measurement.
{"formula": "CaPdVO5", "space_group": "P-1", "property": "phonon spectrum", "method": {"name": "harmonic phonons by finite displacements in r²SCAN", "program": "The DFT code for the forces and phonopy 4.13 for the interpolation, with our own scripts for the force constants and sums", "known_error": "In our tests of r²SCAN on magnetic insulators, mostly with a U, the highest optical frequency at Γ, without any longitudinal shift, was typically 1% from the measured one and at worst 35% (17 crystals), and the entropy, which lacks the spins' part, up to 22% too low (4)."}, "notes": ["The force constants are from frozen waves at 8 distinct wavevectors, on a superlattice that is at least 11 Å across.", "The sums over the modes are given whether or not the crystal survives to each temperature, and leave out anharmonicity, thermal expansion and the spins' part.", "An instability between the calculated wavevectors could be missed, as could a weak one to a uniform strain.", "The Debye temperature is that of a Debye spectrum with the same mean frequency, and can lie far from the usual one, which rests on the sound waves.", "Wavevectors q are in the reciprocal axes of the conventional cell.", "The remaining notes are on the crystal's structure and ground state.", "r²SCAN can choose the wrong magnetic order, or give one to a crystal that really has none."], "caution": "Some of these results are doubtful; see the notes after them.", "structure": {"cell": {"a": 5.681, "b": 6.022, "c": 6.915, "alpha": 107.04, "beta": 97.72, "gamma": 111.11}, "sites": [["Ca", "2i", 0.3541, 0.6986, 0.2341], ["Pd", "1a", 0, 0, 0], ["Pd", "1b", 0, 0, 0.5], ["V", "2i", 0.3284, 0.6583, 0.7459], ["O", "2i", 0.0694, 0.6502, 0.852], ["O", "2i", 0.085, 0.9125, 0.2418], ["O", "2i", 0.2862, 0.3588, 0.5925], ["O", "2i", 0.3704, 0.8475, 0.606], ["O", "2i", 0.3992, 0.2428, 0.0451]], "relaxed_in": "r²SCAN", "starting_structure": "a calculated one from the Alexandria database"}, "values": {"has_imaginary_modes": false, "highest_frequency_cm-1": 908, "optical_frequencies_at_gamma_cm-1": [86, 98, 112, 125, 130, 149, 162, 173, 178, 184, 191, 196, 208, 221, 223, 223, 226, 245, 249, 271, 275, 297, 317, 325, 347, 359, 361, 368, 383, 409, 410, 434, 435, 479, 598, 624, 698, 721, 727, 763, 800, 828, 830, 862, 886], "frequencies_at_zone_boundary_cm-1": {"q = (0, 0, 1/2)": [53, 66, 80, 81, 99, 121, 144, 156, 157, 162, 170, 177, 184, 187, 202, 202, 207, 215, 226, 233, 243, 252, 259, 279, 289, 297, 324, 333, 358, 365, 369, 374, 409, 410, 436, 440, 515, 534, 687, 690, 715, 734, 788, 796, 827, 831, 876, 885], "q = (0, 1/2, 0)": [61, 79, 86, 97, 102, 119, 124, 128, 135, 163, 174, 180, 188, 189, 196, 205, 208, 214, 215, 236, 237, 262, 277, 283, 292, 320, 330, 348, 348, 366, 372, 382, 390, 415, 431, 467, 472, 601, 625, 698, 710, 735, 774, 794, 822, 863, 868, 899], "q = (1/2, 0, 0)": [69, 86, 99, 111, 116, 118, 128, 134, 147, 157, 159, 176, 180, 186, 193, 203, 212, 213, 223, 240, 250, 254, 254, 279, 288, 305, 336, 347, 359, 368, 375, 382, 395, 404, 437, 464, 468, 598, 622, 700, 730, 757, 780, 806, 832, 835, 859, 888], "q = (1/2, 1/2, 0)": [70, 78, 86, 103, 115, 126, 127, 134, 154, 156, 163, 179, 185, 189, 196, 202, 219, 222, 228, 235, 249, 249, 254, 272, 305, 327, 331, 347, 353, 357, 369, 386, 399, 410, 434, 442, 473, 598, 625, 699, 738, 742, 772, 804, 845, 846, 860, 891], "q = (0, 1/2, 1/2)": [70, 74, 89, 94, 120, 122, 128, 150, 154, 169, 172, 176, 181, 192, 200, 203, 206, 215, 236, 244, 247, 249, 271, 272, 289, 300, 325, 327, 354, 357, 363, 382, 399, 402, 427, 471, 514, 532, 687, 690, 715, 728, 776, 788, 823, 853, 865, 908], "q = (1/2, 1/2, 1/2)": [72, 90, 104, 116, 124, 128, 140, 146, 151, 158, 162, 166, 183, 187, 198, 211, 219, 226, 227, 240, 249, 251, 261, 269, 281, 306, 332, 338, 346, 363, 370, 374, 396, 409, 434, 438, 516, 528, 687, 690, 733, 735, 790, 792, 838, 844, 858, 899], "q = (1/2, 0, 1/2)": [81, 88, 112, 113, 121, 132, 145, 151, 154, 160, 165, 175, 180, 186, 193, 198, 213, 222, 228, 231, 247, 250, 258, 270, 278, 286, 328, 329, 352, 366, 374, 379, 386, 418, 433, 459, 517, 526, 687, 692, 739, 748, 766, 809, 827, 832, 865, 894]}, "dispersion_cm-1": {"(ζ, 0, 0)": {"ζ = 0": [0, 0, 0, 86, 98, 112, 125, 130, 149, 162, 173, 178, 184, 191, 196, 207, 221, 223, 223, 226, 245, 249, 271, 275, 297, 317, 325, 347, 359, 361, 368, 383, 409, 410, 434, 435, 479, 598, 624, 698, 721, 727, 763, 800, 828, 830, 862, 886], "ζ = 1/4*": [43, 52, 85, 103, 109, 116, 126, 134, 145, 154, 162, 172, 181, 191, 197, 208, 213, 219, 223, 235, 240, 255, 269, 276, 289, 313, 332, 350, 358, 362, 374, 388, 396, 412, 425, 454, 476, 598, 623, 699, 724, 749, 772, 800, 828, 833, 861, 887], "ζ = 1/2": [69, 86, 99, 111, 116, 118, 128, 134, 147, 157, 159, 176, 180, 186, 193, 203, 212, 213, 223, 240, 250, 254, 254, 279, 288, 305, 336, 347, 359, 368, 375, 382, 395, 404, 437, 464, 468, 598, 622, 700, 730, 757, 780, 806, 832, 835, 859, 888]}, "(0, ζ, 0)": {"ζ = 0": [0, 0, 0, 86, 98, 112, 125, 130, 149, 162, 173, 178, 184, 191, 196, 207, 221, 223, 223, 226, 245, 249, 271, 275, 297, 317, 325, 347, 359, 361, 368, 383, 409, 410, 434, 435, 479, 598, 624, 698, 721, 727, 763, 800, 828, 830, 862, 886], "ζ = 1/4*": [40, 48, 73, 92, 102, 118, 132, 133, 138, 151, 166, 175, 183, 194, 203, 207, 213, 216, 227, 233, 235, 260, 271, 278, 295, 319, 329, 350, 361, 364, 373, 375, 396, 412, 426, 458, 476, 600, 625, 698, 714, 734, 775, 792, 826, 846, 863, 893], "ζ = 1/2": [61, 79, 86, 97, 102, 119, 124, 128, 135, 163, 174, 180, 188, 189, 196, 205, 208, 214, 215, 236, 237, 262, 277, 283, 292, 320, 330, 348, 348, 366, 372, 382, 390, 415, 431, 467, 472, 601, 625, 698, 710, 735, 774, 794, 822, 863, 868, 899]}, "(0, 0, ζ)": {"ζ = 0": [0, 0, 0, 86, 98, 112, 125, 130, 149, 162, 173, 178, 184, 191, 196, 207, 221, 223, 223, 226, 245, 249, 271, 275, 297, 317, 325, 347, 359, 361, 368, 383, 409, 410, 434, 435, 479, 598, 624, 698, 721, 727, 763, 800, 828, 830, 862, 886], "ζ = 1/4*": [27, 42, 76, 80, 104, 112, 133, 144, 146, 157, 174, 178, 183, 189, 199, 206, 211, 223, 225, 230, 244, 252, 265, 273, 292, 311, 330, 337, 353, 362, 370, 380, 405, 414, 435, 439, 487, 575, 650, 700, 718, 732, 773, 800, 828, 830, 869, 886], "ζ = 1/2": [53, 66, 80, 81, 99, 121, 144, 156, 157, 162, 170, 177, 184, 187, 202, 202, 207, 215, 226, 233, 243, 252, 259, 279, 289, 297, 324, 333, 358, 365, 369, 374, 409, 410, 436, 440, 515, 534, 687, 690, 715, 734, 788, 796, 827, 831, 876, 885]}}, "density_of_states": {"bin_width_cm-1": 50, "percent_of_modes": [1, 6, 11, 13, 13, 8, 7, 9, 5, 3, 1, 2, 1, 3, 5, 3, 5, 4, 0]}, "mean_frequency_cm-1": 364, "mean_frequency_by_element_cm-1": {"Ca": 185, "Pd": 203, "V": 410, "O": 424}, "debye_temperature_of_the_mean_frequency_K": 699, "widest_gap_cm-1": 21, "branch_groups": [{"branches": 37, "range_cm-1": [0, 517], "kinetic_energy_percent": {"O": 57, "Ca": 16, "Pd": 15, "V": 11}}, {"branches": 1, "range_cm-1": [526, 601], "kinetic_energy_percent": {"O": 87, "Pd": 12}}, {"branches": 2, "range_cm-1": [622, 702], "kinetic_energy_percent": {"O": 91}}, {"branches": 7, "range_cm-1": [710, 876], "kinetic_energy_percent": {"O": 75, "V": 24}}, {"branches": 1, "range_cm-1": [885, 908], "kinetic_energy_percent": {"O": 77, "V": 23}}], "zero_point_energy_meV_per_atom": 67.8, "vibrational_free_energy_meV_per_atom": {"50 K": 68, "100 K": 66, "200 K": 56, "298 K": 39, "600 K": -50, "1000 K": -223}, "vibrational_entropy_J_per_K_mol_atoms": {"50 K": 1.3, "100 K": 5.1, "200 K": 13.5, "298 K": 20.3, "600 K": 35.2, "1000 K": 47.2}, "isochoric_heat_capacity_J_per_K_mol_atoms": {"50 K": 3.0, "100 K": 8.6, "200 K": 15.4, "298 K": 18.9, "600 K": 22.9, "1000 K": 24.2}, "isochoric_specific_heat_at_298_K_J_per_g_K": 0.546, "mean_on_site_force_constant_N_per_m": {"Ca": 93, "Pd": 368, "V": 750, "O": 224}, "rms_displacement_along_one_axis_at_298_K_Å": null, "rms_displacement_along_one_axis_at_0_K_Å": null, "rms_displacement_by_axis_at_298_K_Å": null}, "ground_state": {"method": "r²SCAN", "program": "dft", "energy_above_hull_meV_per_atom": 82, "magnetic_order": "antiferromagnetic", "kind_of_order_is_decided_in_this_method": false}, "notes_on_the_results": {"notes": ["With so small a gap the electrons are smeared by 0.15 eV, as a metal's are, which can put some of them across it.", "The band gap in r²SCAN is too small for Born charges, so the LO–TO splitting is left out near Γ, and the top of each band of modes may be too low. So may the highest frequency, and any gap between the bands may be too wide or not be real.", "No mode is imaginary at the wavevectors that were calculated. Between them the interpolation dips to 16i cm⁻¹ in a few modes, which is probably its own error. Calculated directly at q = (1/8, 1/8, −1/4), where it gave 11i, the lowest mode is 36 cm⁻¹.", "The zone's boundary is listed only where a wave doubles the cell. The softest mode there has 41% of its kinetic energy on O, 23% on V, 21% on Pd and 15% on Ca. O moves furthest.", "The displacements are unsettled and may be far off, and the sums at 50 to 200 K are less sure than the rest, since they rest on the longest waves, which the interpolation makes too soft.", "The forces are those of its calculated antiferromagnetic order at 0 K.", "The dispersion's lines are in the reciprocal axes of the conventional cell, and run from Γ up to the wave that doubles the primitive cell. A point with * is interpolated, which is least sure for the lowest branches, and can make a real mode imaginary. Here the interpolation may well make the lowest modes too soft. Without the LO–TO splitting, its longitudinal modes may be too low at ζ = 0, and any interpolated point is less sure.", "The remaining notes are on the crystal's structure and ground state.", "The crystal's relaxation began in space group C2/c with 16 atoms in the primitive cell, and didn't keep that symmetry.", "Against the structure on which the magnetic orders were first compared, the lowest one's relaxation strains the crystal by up to 6.0% and shifts atoms by up to 0.31 Å.", "Without a U, the gap in r²SCAN of a compound with moments on an open d shell can be several times too narrow."]}, "run_times": {"this_property": ["r²SCAN single point, 233 runs (spin-polarised): from 45 s (32 atoms, 128 k-points) to 5.7 min (32 atoms, 144 k-points) on 16 vCPUs, summing to 9.8 h.", "r²SCAN single point, 24 runs (256 atoms, 18 k-points, spin-polarised): 7.6 to 17 min each on 32 vCPUs (Intel Xeon), summing to 4.3 h.", "phonopy, phonon spectrum and thermal properties from given force constants (16 atoms): 3 s on 4 vCPUs (Intel Xeon).", "phonopy, phonon density of states from given force constants (16 atoms): 3 s on 4 vCPUs (Intel Xeon).", "phonopy, phonon dispersion from given force constants (16 atoms): 1 s on 4 vCPUs (Intel Xeon).", "Together these used 293 vCPU-hours."]}}